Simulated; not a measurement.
{"formula": "Ca2Co2SiC", "space_group": "Immm", "property": "orbital make-up of the electronic states", "method": {"name": "r²SCAN, with Löwdin's projections of the states", "program": "our DFT code", "known_error": "In our tests on 61 crystals, our DFT code and VASP agreed within 0.05 eV on a centre and 1 point on a share nine times in ten, but another choice of orbitals often changes a share by 10 to 60% of itself, and typically moves a centre by 0.1 eV, or by 0.3 for an early metal's d and 0.7 for a metal's p."}, "notes": ["Our DFT code projects the states on free atoms' orbitals, made orthogonal by Löwdin's method, and our own script averages over energy, so counts and shares are approximate.", "A shell's centre is the mean energy of the middle 80% of its filled states, over all its element's atoms, and its marks are the means around their 10% and 90% points. Its count includes its share of the bonds, so a formally empty shell has one too.", "Energies are from the Fermi level, and states are counted down to −12 eV, or −17 for Si 3p and C 2p. A shell may have gaps between its marks, so its centre is a mean and needn't be a level. Weight in a distant band can pull a mark far out, and the centre too.", "Densities of states are of both spins, and are converged to about 5%, except beside narrow peaks and in dips. Those at the Fermi level are averaged over about 0.1 eV, so beside a steep edge they take in its tail.", "The rest of the states lies in shells that aren't named, such as most elements' outer s, or in no orbital, as between the atoms. Most metals' empty p shells aren't projected on, so their neighbours' counts and shares take in part of that weight.", "The empty d shell of Ca is projected on for the shares, and not for the counts.", "The d shell of Ca is wide enough to take in part of the neighbours' states, so its weight at the Fermi level can be too high.", "The remaining notes are on the crystal's structure and ground state.", "r²SCAN puts the magnetic metals Cr, Fe and Co too low in energy beside many of their compounds, so one that has been made can seem unstable, most of all where that element is among its competing phases."], "values": {"filled_shells": {"Co 3d": {"electrons_per_atom": 8.0, "centre_eV": -1.81, "lower_mark_eV": -3.9, "upper_mark_eV": -0.8}, "Si 3p": {"electrons_per_atom": 3.4, "centre_eV": -2.99, "lower_mark_eV": -4.5, "upper_mark_eV": -1.1}, "C 2p": {"electrons_per_atom": 3.6, "centre_eV": -3.36, "lower_mark_eV": -4.6, "upper_mark_eV": -0.9}}, "states_at_the_fermi_level_per_eV_per_atom": 0.25, "mean_states_per_eV_per_atom_in_ranges_from_the_fermi_level": {"−1.5 to 0 eV": 1.2, "−0.3 to 0 eV": 0.38, "0 to 0.3 eV": 0.28, "0 to 1.5 eV": 0.47}, "shares_at_the_fermi_level_percent": {"Co 3d": 48, "Si 3p": 14, "Ca 3d": 13, "C 2p": 13, "the rest": 13}, "states_at_the_fermi_level_per_eV_per_atom_of_its_element": {"Ca 3d": 0.1, "Co 3d": 0.36, "Si 3p": 0.21, "C 2p": 0.19}}, "structure": {"cell": {"a": 3.826, "b": 5.958, "c": 8.878}, "sites": [["Ca", "4i", 0, 0, 0.3107], ["Co", "4g", 0, 0.2071, 0], ["Si", "2b", 0, 0.5, 0.5], ["C", "2d", 0.5, 0, 0.5]], "relaxed_in": "r²SCAN", "starting_structure": "a calculated one, made by putting other elements into a structure from the Materials Project or the Crystallography Open Database and relaxing it with the learned potential PET-OMat"}, "ground_state": {"method": "r²SCAN", "program": "our DFT code", "energy_above_hull_meV_per_atom": 10, "magnetic_order": "none"}, "notes_on_the_results": {"notes": ["Within 1.5 eV of the Fermi level the density of states, per eV and atom and averaged over about 0.1 eV, is highest (2.58) at −1.25 eV. It stays above half of that from −1.68 to −0.88 eV, which reaches beyond those 1.5 eV. Within 1.5 eV of the Fermi level it is lowest (0.25) at +0.05 eV."]}, "run_times": {"this_property": ["Our DFT code, r²SCAN single point with density of states, 2 runs (6 atoms, 11×11×11 k-mesh, 20×20×20 k-mesh for the density of states): 26 to 29 s each on 16 vCPUs (AMD EPYC).", "Of these, the runs added for the analysis of the shells (methods run: r²SCAN) used 6.9 vCPU-minutes.", "Of these, the runs added for the analysis of the Fermi level (methods run: r²SCAN) used 7.7 vCPU-minutes.", "A calculation may also rest on runs that weren't added for it."]}}